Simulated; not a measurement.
{"formula": "Ta2NbAl", "space_group": "P4/mmm", "property": "plasma frequency and Fermi velocity", "method": {"name": "r²SCAN", "program": "The DFT code and BoltzTraP2 26.3.1", "known_error": "In our tests on 28 metals, its plasma frequencies missed the measured ones by 13% in the median and were mostly too high, most of all in the magnets Fe and FeSn, at 1.7 and 2.6 times the measured."}, "notes": ["BoltzTraP2 interpolated the bands from 273 irreducible k-points. The sums over the Fermi surface are at 300 K, without spin–orbit coupling. The plasma frequency is Drude's, unscreened. All electrons are taken to have one mean free path λ, which isn't calculated. Correlations that make electrons heavier are left out."], "structure": {"cell": {"a": 4.414, "c": 3.566}, "sites": [["Ta", "2e", 0, 0.5, 0.5], ["Nb", "1a", 0, 0, 0], ["Al", "1c", 0.5, 0.5, 0]], "relaxed_in": "r²SCAN", "starting_structure": "a calculated one from the Alexandria database"}, "values": {"plasma_frequency_eV": 4.15, "rms_fermi_velocity_1e5_m_per_s": 4.92, "resistivity_times_mean_free_path_1e-16_ohm_m2": 15.0, "lowest_plasma_frequency_eV": 3.91, "highest_plasma_frequency_eV": 4.61, "resistivity_times_mean_free_path_along_best_axis_1e-16_ohm_m2": 12.4, "resistivity_times_mean_free_path_along_worst_axis_1e-16_ohm_m2": 16.7}, "ground_state": {"method": "r²SCAN", "program": "dft", "energy_above_hull_meV_per_atom": 63, "magnetic_order": "none"}, "notes_on_the_results": {"notes": ["The plasma frequency is 3.91 eV in the ab plane and 4.61 along c, with a root mean square of 4.15. On their own k-mesh, these sums have 0.47 states per eV and atom at the Fermi level.", "The resistivity times λ is 16.7 × 10⁻¹⁶ Ω m² in the ab plane and 12.4 along c, with a harmonic mean of 15.0.", "The remaining notes are on the crystal's structure and ground state.", "Spin–orbit coupling takes the ground state's density of states at the Fermi level from 0.48 to 0.58 per eV per atom."]}, "run_times": {"this_property": ["r²SCAN single point with band energies, 3 runs (4 atoms, 686 k-points): from 10 s (bands at 112 k-points) to 17 s (bands at 320 k-points) on 4 vCPUs (Intel Xeon), summing to 38 s.", "BoltzTraP2, band interpolation and Boltzmann transport, 2 runs (4 atoms, 4 bands): 7 s (112 irreducible k-points) and 8 s (273 irreducible k-points) on 4 vCPUs (AMD EPYC).", "Together these used 3.5 vCPU-minutes."]}}